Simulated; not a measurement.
{"formula": "KAg3S2", "space_group": "Fd-3m", "property": "infrared spectrum", "method": {"name": "r²SCAN, from the harmonic vibrations at Γ and the Born charges", "program": "dft", "known_error": "In our tests of r²SCAN on 200 measured infrared and Raman lines of 41 crystals, half of the frequencies were within 1.6% and nine in ten within 7%, soft ones worst, but no intensity was compared with a measurement."}, "notes": ["Only a few kinds of bond are examined in naming a mode's motion, so it may also stretch others.", "The lines are at their harmonic, transverse frequencies, and a negative one is imaginary. Stability away from Γ wasn't calculated. Intensities are areas, averaged over directions and for a mole of the formula as it's written. A relative one has the largest as 100, and is null where symmetry forbids the line. Only the main shares of the kinetic energy are given.", "The remaining notes are on the crystal's structure and ground state.", "r²SCAN puts Cu's and Ag's filled d levels too high, so such a compound's gap is typically 0.6 to 1.1 eV too narrow, and can close."], "caution": "Some of these results are doubtful; see the notes after them.", "values": {"infrared_active_lines": 6, "strongest_line_cm-1": 199, "its_intensity_km_per_mol": 329, "total_intensity_km_per_mol": 796, "highest_polar_longitudinal_frequency_cm-1": 318, "lines": [{"frequency_cm-1": -19, "symmetry": "T2u", "relative_intensity": null, "raman_active": false, "kinetic_energy": "Ag 96%", "motion": "turns Ag₆S₄ groups"}, {"frequency_cm-1": 19, "symmetry": "T1g", "relative_intensity": null, "raman_active": false, "kinetic_energy": "Ag 96%", "motion": "turns Ag₆S₄ groups"}, {"frequency_cm-1": 23, "symmetry": "T2g", "relative_intensity": null, "raman_active": true, "kinetic_energy": "Ag 95%", "motion": "shifts Ag₆S₄ groups"}, {"frequency_cm-1": 42, "symmetry": "Eu", "relative_intensity": null, "raman_active": false, "kinetic_energy": "Ag 92%", "motion": "bends Ag₆S₄ groups"}, {"frequency_cm-1": 58, "symmetry": "Eg", "relative_intensity": null, "raman_active": true, "kinetic_energy": "Ag 99%", "motion": "bends Ag₆S₄ groups"}, {"frequency_cm-1": 60, "symmetry": "T1u", "relative_intensity": 8, "raman_active": false, "kinetic_energy": "Ag 82%", "motion": "bends Ag₆S₄ groups"}, {"frequency_cm-1": 62, "symmetry": "T2u", "relative_intensity": null, "raman_active": false, "kinetic_energy": "Ag 63%, S 32%", "motion": "bends Ag₆S₄ groups"}, {"frequency_cm-1": 62, "symmetry": "T1g", "relative_intensity": null, "raman_active": false, "kinetic_energy": "Ag 66%, S 34%", "motion": "bends Ag₆S₄ groups"}, {"frequency_cm-1": 76, "symmetry": "T2g", "relative_intensity": null, "raman_active": true, "kinetic_energy": "Ag 92%", "motion": "bends Ag₆S₄ groups"}, {"frequency_cm-1": 86, "symmetry": "T1u", "relative_intensity": 7, "raman_active": false, "kinetic_energy": "Ag 87%", "motion": "bends Ag₆S₄ groups"}, {"frequency_cm-1": 87, "symmetry": "T2g", "relative_intensity": null, "raman_active": true, "kinetic_energy": "Ag 85%, S 15%", "motion": "bends Ag₆S₄ groups"}, {"frequency_cm-1": 100, "symmetry": "T1u", "relative_intensity": 1, "raman_active": false, "kinetic_energy": "K 78%, Ag 16%"}, {"frequency_cm-1": 103, "symmetry": "A2u", "relative_intensity": null, "raman_active": false, "kinetic_energy": "Ag 81%, K 17%", "motion": "bends Ag₆S₄ groups"}, {"frequency_cm-1": 107, "symmetry": "A1g", "relative_intensity": null, "raman_active": true, "kinetic_energy": "Ag 99%", "motion": "bends Ag₆S₄ groups"}, {"frequency_cm-1": 124, "symmetry": "T2u", "relative_intensity": null, "raman_active": false, "kinetic_energy": "K 92%"}, {"frequency_cm-1": 129, "symmetry": "Eu", "relative_intensity": null, "raman_active": false, "kinetic_energy": "K 90%"}, {"frequency_cm-1": 132, "symmetry": "A2u", "relative_intensity": null, "raman_active": false, "kinetic_energy": "K 82%, Ag 18%"}, {"frequency_cm-1": 142, "symmetry": "T1u", "relative_intensity": 55, "raman_active": false, "kinetic_energy": "K 88%"}, {"frequency_cm-1": 165, "symmetry": "Eg", "relative_intensity": null, "raman_active": true, "kinetic_energy": "S 99%", "motion": "stretches Ag–S"}, {"frequency_cm-1": 199, "symmetry": "T1u", "relative_intensity": 100, "raman_active": false, "kinetic_energy": "S 82%", "motion": "stretches Ag–S"}, {"frequency_cm-1": 217, "symmetry": "Eu", "relative_intensity": null, "raman_active": false, "kinetic_energy": "S 95%", "motion": "stretches Ag–S"}, {"frequency_cm-1": 232, "symmetry": "T2g", "relative_intensity": null, "raman_active": true, "kinetic_energy": "S 94%", "motion": "stretches Ag–S"}, {"frequency_cm-1": 234, "symmetry": "T1g", "relative_intensity": null, "raman_active": false, "kinetic_energy": "S 63%, Ag 37%", "motion": "stretches Ag–S antisymmetrically"}, {"frequency_cm-1": 242, "symmetry": "T2u", "relative_intensity": null, "raman_active": false, "kinetic_energy": "S 64%, Ag 33%", "motion": "stretches Ag–S antisymmetrically"}, {"frequency_cm-1": 299, "symmetry": "A1g", "relative_intensity": null, "raman_active": true, "kinetic_energy": "S 99%", "motion": "stretches Ag–S symmetrically"}, {"frequency_cm-1": 301, "symmetry": "A2u", "relative_intensity": null, "raman_active": false, "kinetic_energy": "S 98%", "motion": "stretches Ag–S symmetrically"}, {"frequency_cm-1": 308, "symmetry": "T1u", "relative_intensity": 71, "raman_active": false, "kinetic_energy": "S 78%, Ag 22%", "motion": "stretches Ag–S"}, {"frequency_cm-1": 308, "symmetry": "T2g", "relative_intensity": null, "raman_active": true, "kinetic_energy": "S 78%, Ag 22%", "motion": "stretches Ag–S"}]}, "structure": {"origin_choice": 2, "cell": {"a": 13.109}, "sites": [["K", "16c", 0, 0, 0], ["Ag", "48f", 0.4634, 0.125, 0.125], ["S", "32e", 0.2448, 0.2448, 0.2448]], "relaxed_in": "r²SCAN", "starting_structure": "a calculated one from the Materials Project"}, "ground_state": {"method": "r²SCAN", "program": "dft", "energy_above_hull_meV_per_atom": 17, "magnetic_order": "none"}, "notes_on_the_results": {"notes": ["By symmetry, the optical modes are 2A1g + 2Eg + 5T2g, seen in Raman spectra alone; 6T1u, seen in infrared spectra alone; and 3A2u + 3Eu + 3T1g + 4T2u, seen in neither.", "The Born charges, as means over directions and each element's atoms, are 1.34 for K, 0.76 for Ag and −1.81 for S. A line's dipole needn't follow from the mean Born charges, since their principal values run from 0.84 to 1.59 for K. A flat surface's strongest phonon polariton, at which the permittivity is −1, lies at 215 cm⁻¹.", "The lowest vibration at Γ, at 19i cm⁻¹, is too near zero to tell whether the crystal would distort."]}, "run_times": {"this_property": ["r²SCAN DFPT Γ-point phonons, permittivity and Born charges with their ground state (24 atoms, 3×3×3 k-mesh, further k-points of its own for the field's response): 63 s on 16 vCPUs (AMD EPYC)."]}}